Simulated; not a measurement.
{"formula": "SrAgAl3", "space_group": "I4mm", "property": "plasma frequency and Fermi velocity", "method": {"name": "r²SCAN", "program": "The DFT code and BoltzTraP2 26.3.1", "known_error": "In our tests on 28 metals, its plasma frequencies missed the measured ones by 13% in the median and were mostly too high, most of all in the magnets Fe and FeSn, at 1.7 and 2.6 times the measured."}, "notes": ["BoltzTraP2 interpolated the bands from 180 irreducible k-points. The sums over the Fermi surface are at 300 K, without spin–orbit coupling. The plasma frequency is Drude's, unscreened. All electrons are taken to have one mean free path λ, which isn't calculated. Correlations that make electrons heavier are left out."], "structure": {"cell": {"a": 4.326, "c": 11.644}, "sites": [["Sr", "2a", 0, 0, 0], ["Ag", "2a", 0, 0, 0.3854], ["Al", "2a", 0, 0, 0.6129], ["Al", "4b", 0, 0.5, 0.2515]], "relaxed_in": "r²SCAN", "starting_structure": "a calculated one from the Materials Project"}, "values": {"plasma_frequency_eV": 5.46, "rms_fermi_velocity_1e5_m_per_s": 8.62, "resistivity_times_mean_free_path_1e-16_ohm_m2": 14.3, "lowest_plasma_frequency_eV": 5.27, "highest_plasma_frequency_eV": 5.55, "resistivity_times_mean_free_path_along_best_axis_1e-16_ohm_m2": 13.6, "resistivity_times_mean_free_path_along_worst_axis_1e-16_ohm_m2": 16.2}, "ground_state": {"method": "r²SCAN", "program": "dft", "energy_above_hull_meV_per_atom": 0, "magnetic_order": "none"}, "notes_on_the_results": {"notes": ["The plasma frequency is 5.55 eV in the ab plane and 5.27 along c, with a root mean square of 5.46. On their own k-mesh, these sums have 0.33 states per eV and atom at the Fermi level.", "The resistivity times λ is 13.6 × 10⁻¹⁶ Ω m² in the ab plane and 16.2 along c, with a harmonic mean of 14.3."]}, "run_times": {"this_property": ["r²SCAN single point with band energies, 3 runs (5 atoms, 400 k-points): from 14 s (bands at 87 k-points) to 22 s (bands at 320 k-points) on 4 vCPUs (AMD EPYC), summing to 55 s.", "BoltzTraP2, band interpolation and Boltzmann transport, 2 runs (5 atoms, 3 bands): 10 s (87 irreducible k-points) and 12 s (180 irreducible k-points) on 4 vCPUs (AMD EPYC).", "Together these used 5.1 vCPU-minutes."]}}